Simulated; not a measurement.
{"formula": "Co2Ni5Pd2", "space_group": "C2/m", "property": "relaxed structure and formation energy", "method": {"name": "r²SCAN", "program": "dft", "known_error": "On magnetic metals in our tests, it missed measured formation enthalpies by 0.08 eV per atom and volumes by 2% on average. Its competing phases and elements may have used any of our builds. Put on one zero, their energies agreed within 0.13 meV per atom in nine of ten, but about one magnetic run in fifty ended in another state."}, "notes": ["A learned potential took the relaxation's first steps, and DFT finished it. No distortion of lower symmetry was looked for, except any that an order of spins or orbitals brings, so the crystal may be unstable against one.", "The hull is built from a list of measured and predicted phases of these elements, in the same method. Most of those were relaxed by a learned potential and then loosely by DFT, which in a few left the potential's cell as it was.", "In our tests the cohesive energies of 22 transition metals missed by 0.4 eV per atom on average, and a compound carries its elements' errors in proportion.", "The states at the Fermi level are averaged over about 0.1 eV.", "A label such as Ni1 counts that element's sites, in the structure's order.", "The formation energy is relative to ferromagnetic fcc Co (lower in r²SCAN than its usual form), ferromagnetic fcc Ni and fcc Pd (ferromagnetic in r²SCAN, unlike the real metal; the moments lower that metal by about 10 meV per Pd atom).", "Our list of phases has no other structure of this formula, so none was compared.", "r²SCAN puts the magnetic metals Cr, Fe and Co too low in energy beside many of their compounds, so one that has been made can seem unstable, most of all where that element is among its competing phases. In our tests, the formation energies of CoSb, Co₂P, Zr₂Co, HfCo₂, FeGe, FeSi and Cr₃Si lay about 0.1 to 0.2 eV per atom above measured ones, but those of Pt's alloys with Cr or Fe (CrPt₃, FePt, FePt₃ and Fe₃Pt) lay about as far below.", "r²SCAN can give a metal moments that are too large, or that the real one lacks, and can choose the wrong order."], "structure": {"cell": {"a": 8.363, "b": 2.576, "c": 10.678, "beta": 114.12}, "sites": [["Co", "4i", 0.3293, 0, 0.4455], ["Ni", "2a", 0, 0, 0], ["Ni", "4i", 0.0038, 0, 0.3489], ["Ni", "4i", 0.3321, 0, 0.7618], ["Pd", "4i", 0.3363, 0, 0.122]], "relaxed_in": "r²SCAN", "before_relaxation": {"source": "a calculated one from the Alexandria database", "space_group": "C2/m", "cell": {"a": 9.039, "b": 2.627, "c": 9.7, "beta": 109.72}, "sites": [["Co", "4i", 0.3038, 0, 0.4222], ["Ni", "2a", 0, 0, 0], ["Ni", "4i", 0.0121, 0, 0.3742], ["Ni", "4i", 0.3693, 0, 0.7764], ["Pd", "4i", 0.3284, 0, 0.1341]]}}, "values": {"formation_energy_eV_per_atom": 0.044, "energy_above_hull_meV_per_atom": 62, "cohesive_energy_eV_per_atom": 4.5, "band_gap_eV": 0.0, "states_at_fermi_level_per_eV_per_atom": 1.0, "unenhanced_sommerfeld_coefficient_mJ_per_K2_per_mol_of_atoms": 2.36, "density_g_per_cm3": 9.87, "volume_Å3_per_atom": 11.66, "magnetic_order": "ferromagnetic", "kind_of_order_is_decided_in_this_method": true, "net_moment_μB_per_formula_unit": 8.12, "dimensions_of_bonding": 3, "is_polar": false, "nearest_neighbours_Å": {"Co–Ni": 2.43, "Ni–Pd": 2.53}, "neighbours": {"Co": "7 Ni at 2.43 to 2.49 Å and 5 Co (2 at 2.46, 2 at 2.58 and 1 at 2.61 Å) [cuboctahedron]", "Ni1": "6 Pd (2 at 2.57 and 4 at 2.59 Å) and 6 Ni (2 at 2.58 and 4 at 2.68 Å) [cuboctahedron]", "Ni2": "5 Co (2 at 2.43, 2 at 2.47 and 1 at 2.49 Å), 5 Ni (2 at 2.50, 1 at 2.56 and 2 at 2.58 Å) and 2 Pd at 2.59 Å [cuboctahedron]", "Ni3": "2 Co at 2.44 Å, 7 Ni at 2.50 to 2.68 Å and 3 Pd (1 at 2.53 and 2 at 2.57 Å) [cuboctahedron]", "Pd": "8 Ni (1 at 2.53, 3 at 2.57 and 4 at 2.59 Å) and 4 Pd (2 at 2.58 and 2 at 2.73 Å) [cuboctahedron]"}, "shortest_distances_of_other_pairs_Å": {"Co–Pd": 3.48}, "lowest_mixture_of_other_formulas": [{"formula": "CoNi", "space_group": "Pmma", "share_of_atoms": 0.37, "formation_energy_eV_per_atom": -0.024, "structure_is_from": "our own calculations"}, {"formula": "CoNi8", "space_group": "I4/mmm", "share_of_atoms": 0.333, "formation_energy_eV_per_atom": -0.007, "structure_is_from": "Alexandria"}, {"formula": "NiPd3", "space_group": "P4/mmm", "share_of_atoms": 0.296, "formation_energy_eV_per_atom": -0.023, "structure_is_by_analogy": true}], "energy_above_that_mixture_meV_per_atom": 62}, "run_times": {"relaxation_and_ground_state": ["The learned potential PET-OMat, first guess at the structure, which DFT may not use (9 atoms): 10 s on 4 vCPUs (AMD EPYC).", "r²SCAN single point, 2 runs (9 atoms): 22 s (432 k-points, light settings) and 29 s (108 k-points, spin-polarised) on 4 vCPUs (Intel Xeon).", "r²SCAN single point, 49 runs (spin-polarised): from 15 s (9 atoms, 432 k-points, light settings) to 3.8 min (36 atoms, 108 k-points, light settings) on 16 vCPUs (Intel Xeon), summing to 40 min.", "r²SCAN relaxation, 9 runs (spin-polarised): from 27 s (9 atoms, 392 k-points, 4 steps) to 3.1 min (18 atoms, 225 k-points, 14 steps) on 16 vCPUs (Intel Xeon), summing to 14 min.", "r²SCAN single point (9 atoms, 432 k-points, spin-polarised, light settings): 55 s on 16 vCPUs (Intel Xeon).", "r²SCAN single point with band energies, 2 runs (9 atoms, 960 k-points, bands at 343 k-points, spin-polarised): 57 to 60 s each on 16 vCPUs (Intel Xeon).", "Together these used 15 vCPU-hours."]}}